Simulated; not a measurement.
{"formula": "La2Si2O7", "space_group": "P2_1/c", "property": "Seebeck coefficient against doping and temperature", "of": {"carriers": "electrons"}, "method": {"name": "Boltzmann equation at a constant relaxation time, on HSE06's bands with spin–orbit coupling, as our own script fitted them to its levels and r²SCAN's", "program": "The DFT code and BoltzTraP2 26.3.1"}, "notes": ["BoltzTraP2 interpolated the bands from 36 k-points that symmetry leaves distinct, and misses further points near the edges by about 3 meV.", "Each mass is that of one parabolic band with as many electrons and the same conductivity or Seebeck coefficient.", "The values without an axis are for grains of all orientations side by side. In so low a symmetry the axes are the conductivity's principal ones, which are found anew at each doping and temperature.", "While one sign of carrier conducts, the coefficient depends on how the relaxation time changes with energy, and not on its length. The second set of values has scattering in proportion to the density of states, which in doped crystals missed measurements by more, nearly always falling short, and sometimes had the wrong sign.", "The highest power factor is sought among the dopings of 10¹⁷ to 10²¹ per cm³ that give the coefficient the carriers' own sign, and leave the Fermi level within 0.5 eV of the gap.", "Doping only moves the Fermi level in the static crystal's bands, which is crude at 10²¹ per cm³. Phonon drag and polarons are left out, and whether the crystal can be so doped or so heated isn't calculated.", "The remaining notes are on the crystal's structure and ground state.", "The gap in r²SCAN is typically 20 to 30% too narrow, by our tests."], "caution": "Some of these results are doubtful; see the notes after them.", "structure": {"cell": {"a": 5.444, "b": 8.794, "c": 14.23, "beta": 112.09}, "sites": [["La", "4e", 0.0201, 0.189, 0.2673], ["La", "4e", 0.346, 0.1097, 0.5891], ["Si", "4e", 0.2945, 0.7431, 0.028], ["Si", "4e", 0.4113, 0.5094, 0.6795], ["O", "4e", 0.0754, 0.6529, 0.0598], ["O", "4e", 0.2277, 0.7339, 0.9077], ["O", "4e", 0.2462, 0.5856, 0.7417], ["O", "4e", 0.2738, 0.035, 0.7538], ["O", "4e", 0.3345, 0.1683, 0.1734], ["O", "4e", 0.3315, 0.5821, 0.5668], ["O", "4e", 0.4294, 0.1445, 0.4208]], "relaxed_in": "r²SCAN", "starting_structure": "a calculated one from the Materials Project"}, "values": {"net_doping_per_cm3": [1e+18, 1e+19, 1e+20, 1e+21], "seebeck_coefficient_microvolt_per_K": {"300 K": [-425, -232, -82, -50], "600 K": [-557, -362, -189, -93], "900 K": [-661, -464, -275, -130]}, "seebeck_coefficient_with_scattering_by_density_of_states_microvolt_per_K": {"300 K": [-368, -178, -19, 101], "600 K": [-477, -280, -96, 58], "900 K": [-563, -365, -171, 5]}, "seebeck_coefficient_by_axis_microvolt_per_K": {"best conducting": {"300 K": [-425, -233, -96, -85], "600 K": [-590, -396, -229, -130], "900 K": [-701, -504, -315, -159]}, "second": {"300 K": [-430, -238, -83, 0], "600 K": [-542, -346, -166, -37], "900 K": [-628, -430, -239, -78]}, "third": {"300 K": [-418, -224, -60, 35], "600 K": [-522, -325, -142, -16], "900 K": [-612, -414, -223, -77]}}, "conductivity_over_relaxation_time_1e18_per_ohm_m_s": {"300 K": [0.043, 0.42, 3.1, 8.6], "600 K": [0.023, 0.22, 1.8, 7.3], "900 K": [0.011, 0.11, 0.99, 5.8]}, "conductivity_over_relaxation_time_by_axis_1e18_per_ohm_m_s": {"best conducting": {"300 K": [0.048, 0.47, 3.6, 16], "600 K": [0.028, 0.27, 2.3, 14], "900 K": [0.016, 0.16, 1.5, 11]}, "second": {"300 K": [0.045, 0.44, 3.4, 7.2], "600 K": [0.024, 0.23, 1.8, 5.7], "900 K": [0.01, 0.1, 0.9, 4.3]}, "third": {"300 K": [0.035, 0.34, 2.3, 2.4], "600 K": [0.016, 0.15, 1.1, 2.5], "900 K": [0.0063, 0.062, 0.53, 2.1]}}, "fermi_level_above_the_conduction_band_bottom_eV": {"300 K": [-0.06, 0.0, 0.1, 0.23], "600 K": [-0.21, -0.09, 0.04, 0.19], "900 K": [-0.42, -0.24, -0.06, 0.15]}, "conductivity_mass_in_electron_masses": {"300 K": [0.66, 0.68, 0.91, 3.3], "600 K": [1.2, 1.3, 1.6, 3.9], "900 K": [2.6, 2.6, 2.9, 4.8]}, "seebeck_mass_in_electron_masses": {"300 K": [0.59, 0.59, 0.62, 1.7], "600 K": [0.82, 0.83, 0.94, 1.6], "900 K": [1.2, 1.2, 1.3, 1.7]}, "highest_power_factor_over_relaxation_time_1e10_W_per_m_K2_s": {"300 K": 2.6, "600 K": 6.6, "900 K": 10}, "doping_at_that_power_factor_per_cm3": {"300 K": 3e+19, "600 K": 3e+20, "900 K": 6e+20}, "seebeck_coefficient_at_that_power_factor_microvolt_per_K": {"300 K": -151, "600 K": -135, "900 K": -160}, "gap_of_these_bands_eV": 6.94}, "ground_state": {"method": "r²SCAN", "program": "dft", "energy_above_hull_meV_per_atom": 5, "magnetic_order": "none"}, "notes_on_the_results": {"notes": ["The bands are r²SCAN's, corrected by a fit to HSE06's own levels at 39 k-points. Near the edges the fit misses a point that is left out of it by about 21 meV, on average.", "The bands have a gap of 6.94 eV, against a gap of 5.53 eV in r²SCAN with spin–orbit coupling. HSE06 places f bands only roughly, so these results would be unreliable if the narrow f bands of La lay near a band edge, which this calculation doesn't tell.", "Within 0.3 eV of their bottom, the conduction bands have minima at Γ (one valley) and at Γ (one valley, 0.20 eV higher). Near the conduction band's bottom the fit misses one of HSE06's own levels by 42 meV, so a valley there may be only the fit's, and the electrons' masses and coefficients may be well off.", "The remaining notes are on the crystal's structure and ground state.", "The crystal lies 5 meV per atom above another structure of this formula, in space group P4_1."], "on_the_method": {"known_error": "In our only tests with gaps over 1 eV in r²SCAN, on three oxides and TiCoSb, whose gaps reach 2.2 eV, it fell short of all 14 measured coefficients, typically by a third."}}, "run_times": {"this_property": ["r²SCAN+SOC single point with band energies, 4 runs (44 atoms, 20 k-points): from 40 s (bands at 5 k-points) to 1.7 min (bands at 41 k-points) on 16 vCPUs (AMD EPYC), summing to 4.2 min.", "Gaussian-process model of a hybrid's correction to the bands, 4 runs: 1 to 2 s each on 4 vCPUs (AMD EPYC), summing to 7 s.", "HSE06+SOC single point with band energies, 6 runs (44 atoms, 6 k-points, light settings): from 3.0 min to 8.7 min (both of those: bands at 6 k-points) on 32 vCPUs, summing to 29 min.", "BoltzTraP2, band interpolation and Boltzmann transport (44 atoms, 66 bands, 36 irreducible k-points): 9 s on 4 vCPUs (AMD EPYC).", "BoltzTraP2, band interpolation and search for valleys (44 atoms, 66 bands, 36 irreducible k-points): 4 s on 4 vCPUs (AMD EPYC).", "Together these used 16 vCPU-hours."]}}